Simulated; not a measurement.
{"formula": "LaScPt2Ga", "space_group": "I-4m2", "property": "optical response and colour of a metal", "method": {"name": "r²SCAN", "program": "dft", "known_error": "In our tests on 21 metals, its reflectance near 633 nm missed the measured one by 4 percentage points in the median, but by 19 to 28 in copper, TiN and AuAl₂, and in an earlier test by 38 in VN."}, "notes": ["The spectrum is that of independent particles, without local fields or spin–orbit coupling. The free electrons' damping isn't calculated, but taken as 0.1 eV. The transitions between bands are smeared by 0.1 eV, and their lifetimes, which would smooth peaks and dips, are left out.", "A reflectance is a flat surface's at normal incidence, and the colour is that of its mirror reflection in daylight. They and ε are means over polarisations. The film is free-standing and has that mean ε, and the sunlight is AM1.5G. The sphere is far smaller than the wavelength, and a value for a range is a mean over photon energy. The dip is the lowest clear local minimum from 390 to 750 nm, and its place is only rough.", "r²SCAN misplaces the f levels of La, so the transitions from or to them are unreliable.", "The lowest plasmon is taken as the first energy at which ε₁ rises through zero with an ε₂ under 2, or under 5 if that zero is sharp. The strongest peak of energy loss can lie far higher. Over 8 eV ε₁ often grazes zero, so the plasmon can be many eV wide, and another zero could have counted. Its energy hasn't been tested against measurement."], "values": {"unscreened_plasma_energy_of_free_electrons_eV": 3.62, "least_unscreened_plasma_energy_over_polarisations_eV": 2.42, "polarisation_of_plasmon_and_onset": "across c", "lowest_plasmon_eV": 13.11, "interband_onset_eV": null, "reflectance_percent": {"450 nm": 34, "550 nm": 48, "633 nm": 50, "650 nm": 51}, "permittivity_at_633_nm": {"ε1": -2.0, "ε2": 14}, "dip_in_reflectance": {"wavelength_nm": 460, "reflectance_percent": 33}, "interband_ε2": {"0.5 eV": 60, "0.75 eV": 44, "1 eV": 51, "1.25 eV": 22, "1.5 eV": 19, "2 eV": 14, "3 eV": 10, "5 eV": 7.5}, "plasmonic_quality_−ε1/ε2_at_633_nm": 0.15, "colour_CIELAB": {"L*": 74, "a*": -1, "b*": 15, "C*": 15}, "sunlight_absorbed_by_an_opaque_piece_percent": 44, "daylight_through_a_10_nm_film_percent": 36, "width_of_hyperbolic_range_eV": 0.0, "absorption_of_a_small_sphere_in_water_um2_per_um3": {"400 to 700 nm": 19, "700 to 1350 nm": 6.5}, "mean_interband_ε2_from_800_to_2500_nm": 38}, "structure": {"cell": {"a": 4.156, "c": 12.167}, "sites": [["La", "2a", 0, 0, 0], ["Sc", "2c", 0, 0.5, 0.25], ["Pt", "4e", 0, 0, 0.3882], ["Ga", "2d", 0, 0.5, 0.75]], "relaxed_in": "r²SCAN", "starting_structure": "a calculated one from the Alexandria database"}, "ground_state": {"method": "r²SCAN", "program": "dft", "energy_above_hull_meV_per_atom": 55, "magnetic_order": "none"}, "notes_on_the_results": {"notes": ["The free electrons' plasma energy is 3.62 eV (4.1 across c and 2.4 along c). The plasmon is given for light polarised across c, where the crystal conducts best. That polarisation's ε₁ first rises through zero at 0.80 eV, but with an ε₂ of 48 that is too damped to count as a plasmon. The lowest zero that is sharp, or has little loss, is the plasmon at 13.11 eV. By axis, the lowest plasmons are: none under 8 eV (a zero at 0.80 eV is too damped) across c and 7.47 eV (a zero at 0.15 eV is too damped) along c.", "Up to 8 eV, the mean ε₂ of the transitions between bands has a local peak of 14 at 3.4 eV. For light polarised across c, the ε₂ of the transitions between bands is already over 1 at 0.3 eV, the lowest energy that is looked at, so no onset is given. A clear window, in which it stays under 1 just above the plasmon, is looked for only where the plasmon lies under 5 eV.", "At 633 nm, by axis, ε is −0.88 + 11i across c and −4.3 + 19i along c. Depending on the polarisation, it reflects 46% across c and 57% along c, a contrast of 11 points.", "Between 0.5 and 5 eV, a small sphere of it in water absorbs with its most prominent peak at 2.49 eV, where its cross-section for each volume is 25 μm² per μm³ and ε is 0.85 + 7.5i for the polarisation that absorbs most. By 5 eV that cross-section has risen further, to 67. The sphere's plasmon needs ε₁ near −3.5 and a small ε₂.", "From 3.23 eV to 3.90 eV, ε₁ is negative for one polarisation and positive for another, and that is the widest of several such stretches. But to count as hyperbolic it has to be larger in size than ε₂ in both, and no such range is 0.05 eV wide. Within that stretch it comes nearest at 3.56 eV, where ε is 4.2 + 13i across c and −3.7 + 13i along c."]}, "run_times": {"this_property": ["r²SCAN single point with independent-particle optics (5 atoms, 576 k-points, 95 bands, k·p interpolation between the k-points): 55 s on 4 vCPUs (AMD EPYC)."]}}